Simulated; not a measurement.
{"formula": "Ag2SnGeS4", "space_group": "Pmn2_1", "property": "point defect", "of": {"defect": "interstitial H"}, "method": {"name": "HSE06 supercell at one k-point, with the atoms held where r²SCAN left them after a search in PBEsol, and corrected for its size", "program": "VASP 6.6.1, with our DFT code for the band gap and the permittivities, and pydefect 0.10.1 for the correction", "known_error": "Hydrogen's levels were 0.09 eV from measured ones on average in eight semiconductors."}, "notes": ["Charges from +1 to −1 were calculated, in a supercell of 64 atoms whose images lie 12.5 Å apart. There, at one mean-value k-point, away from Γ, VASP relaxed twelve defect structures with PBEsol, and then, with r²SCAN, the best at each charge that the defect held. A relaxation stops, often at its first step in the second functional, once it is predicted to gain under 4 meV more in the first or 8 meV in the second, and that gain is counted. One that runs out of steps may have up to 50 meV left. The size correction (after Kumagai and Oba) uses a static permittivity of 10 to 25 by axis.", "Only its likeliest places were calculated, so a lower one may have been missed. Only the nearest neighbours are listed, so longer bonds may be left out.", "The remaining notes are on the crystal's structure and ground state.", "r²SCAN puts Cu's and Ag's filled d levels too high, so such a compound's gap is typically 0.6 to 1.1 eV too narrow, and can close."], "caution": "Some of these results are doubtful; see the notes after them.", "structure": {"cell": {"a": 9.177, "b": 6.549, "c": 6.229}, "sites": [["Ag", "4b", 0.2464, 0.2007, 0], ["Sn", "2a", 0, 0.7357, 0.0324], ["Ge", "2a", 0, 0.3385, 0.4964], ["S", "2a", 0, 0.347, 0.1324], ["S", "2a", 0, 0.663, 0.6123], ["S", "4b", 0.2037, 0.1863, 0.5945]], "relaxed_in": "r²SCAN", "starting_structure": "a calculated one from the Alexandria database"}, "values": {"host_band_gap_eV": 2.19}, "ground_state": {"method": "r²SCAN", "program": "our DFT code", "energy_above_hull_meV_per_atom": 11, "magnetic_order": "none"}, "notes_on_the_results": {"notes": ["VASP then ran HSE06 on two of the defect's structures and on the perfect cell, with the atoms held. Those are the states that were stable in r²SCAN or might become so, and the hybrid hasn't tested any other charge. The valence-band top is the perfect cell's highest level, moved by r²SCAN's step from its k-point to the true top, and the gap of 2.2 eV is HSE06's by our DFT code. These values leave out spin–orbit coupling, which narrows the ground state's gap by 0.02 eV.", "As the Fermi level rises through the gap, the defect's charge seems to go from +1 to −1. (+1/−1) isn't settled: at a charge of 0, the search for a trapped electron found only one that has at most a quarter of its orbital on any one atom, and whose depth this method can't give. Such a carrier can still be a small polaron that one atom shares with its neighbours. By r²SCAN or r²SCAN+rVV10, with the self-interaction taken out, most that we examined had over two thirds of their orbital on seven atoms. Whatever that state's energy, the charges +1 and −1 cross 1.45 eV above the valence-band top and 0.74 eV below the conduction-band bottom, so the donor level is at least that deep. The charge of −1 may not be stable at all, since the state at a charge of 0 may lie lower.", "Counting from the valence-band top, the study from r²SCAN's energies, in the same gap, has (+1/−1) unsettled at 1.27 eV.", "At a charge of +1, it has 1 S at 1.36 Å. At a charge of −1, it has 1 Ge at 1.61 Å, and one Ge atom has moved 0.8 Å towards it."]}, "run_times": {"this_property": ["Our DFT code, r²SCAN single point (16 atoms, 24 k-points): 12 s on 4 vCPUs (AMD EPYC).", "Our DFT code, HSE06 single point with band energies (16 atoms, 24 k-points, bands at 9 k-points): 3.4 min on 16 vCPUs (AMD EPYC).", "Our DFT code, r²SCAN single point with band energies (16 atoms, 64 k-points, bands at 4 k-points): 21 s on 4 vCPUs (Intel Xeon).", "Our DFT code, r²SCAN DFPT Γ-point phonons, permittivity and Born charges with their ground state (16 atoms, 36 k-points, 567-point k-mesh for the density and further k-points of its own for the field's response): 5.6 min on 16 vCPUs (AMD EPYC).", "pydefect, finite-size charge corrections, 18 runs: 2 to 3 s each on 4 vCPUs (AMD EPYC), summing to 41 s.", "Its runs, timed or not, include those on the perfect crystal, and the semilocal search for the defect's structures."]}}